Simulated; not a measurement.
{"formula": "Hf3Ir5", "space_group": "Cmmm", "property": "electric field gradients and quadrupole couplings", "method": {"name": "r²SCAN", "program": "dft", "known_error": "These runs use's own PAW data, which differ from the ground state's."}, "notes": ["The gradients are for atoms at rest. Vzz is the tensor's principal value of largest size. A coupling is the size of eQVzz/h, for the isotope's tabulated quadrupole moment Q (Stone, IAEA, INDC(NDS)-0833, 2021). A site's number counts its element's sites in the structure's order.", "Spin–orbit coupling is left out, which can move the gradients at and beside Hf and Ir. In our tests it moved some heavy elements' by next to nothing, and Bi's in Bi₂Se₃ by over half."], "caution": "Some of these results are doubtful; see the notes after them.", "structure": {"cell": {"a": 7.445, "b": 8.347, "c": 4.214}, "sites": [["Hf", "2a", 0, 0, 0], ["Hf", "4j", 0, 0.2873, 0.5], ["Ir", "2b", 0.5, 0, 0], ["Ir", "4e", 0.25, 0.25, 0], ["Ir", "4h", 0.2226, 0, 0.5]], "relaxed_in": "r²SCAN", "starting_structure": "a calculated one, made by putting other elements into a structure from the Materials Project or the Crystallography Open Database and relaxing it with the learned potential PET-OMat"}, "values": {"sites": {"Hf1": {"Vzz_1e21_V_per_m2": 20.5, "asymmetry": 0.78, "isotope": "177Hf", "quadrupole_coupling_size_MHz": 1674, "highest_NQR_line_MHz": 336}, "Hf2": {"Vzz_1e21_V_per_m2": -2.78, "asymmetry": 0.08, "isotope": "177Hf", "quadrupole_coupling_size_MHz": 227, "highest_NQR_line_MHz": 48.6}, "Ir1": {"Vzz_1e21_V_per_m2": 16.9, "asymmetry": 0.41, "Vzz_axis": "along c", "isotope": "191Ir", "quadrupole_coupling_size_MHz": 333, "highest_NQR_line_MHz": 171}, "Ir2": {"Vzz_1e21_V_per_m2": -16.2, "asymmetry": 0.79, "Vzz_axis": "at 15° to its shortest bond (to Ir)", "isotope": "191Ir", "quadrupole_coupling_size_MHz": 320, "highest_NQR_line_MHz": 176}, "Ir3": {"Vzz_1e21_V_per_m2": -6.17, "asymmetry": 0.94, "Vzz_axis": "along c", "isotope": "191Ir", "quadrupole_coupling_size_MHz": 122, "highest_NQR_line_MHz": 69.2}}}, "ground_state": {"method": "r²SCAN", "program": "dft", "energy_above_hull_meV_per_atom": 15, "magnetic_order": "none"}, "notes_on_the_results": {"notes": ["By Löwdin's projections in the DFT code, Ir1's d orbitals hold 7.96 electrons, and dxy + dx²−y² − (dxz + dyz)/2 − dz² is −0.02, with z along the axis of Vzz; Ir2's d orbitals hold 7.99 electrons, and dxy + dx²−y² − (dxz + dyz)/2 − dz² is +0.03, with z along the axis of Vzz; Ir3's d orbitals hold 7.99 electrons, and dxy + dx²−y² − (dxz + dyz)/2 − dz² is 0.00, with z along the axis of Vzz. These counts move charge from anions to cations, so they compare only between sites with like neighbours, and to about 0.03 electron. A positive imbalance makes Vzz more positive, but uneven p orbitals, which aren't counted, often outweigh it.", "The gradient at Ir1, Ir2 and Ir3 is less sure than the known error says.", "At Hf1 and Hf2, a coarser mesh of k-points may change the gradient by up to a quarter, or by 0.04 × 10²¹ V/m² where it is small.", "Where the asymmetry is near 1, Vzz's sign and axis say little."]}, "run_times": {"this_property": ["r²SCAN single point with electric field gradients (8 atoms, 3,072 k-points): 36 s on 16 vCPUs (Intel Xeon).", "r²SCAN single point with electric field gradients on a coarser k-mesh as a check (8 atoms, 1,458 k-points): 2.8 min on 4 vCPUs (Intel Xeon).", "r²SCAN single point (8 atoms, 686 k-points): 50 s on 4 vCPUs (AMD EPYC).", "Together these used 24 vCPU-minutes."]}}